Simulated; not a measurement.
{"formula": "Al2O3", "space_group": "R-3c", "property": "a dopant's or impurity's charge states, levels and formation energy", "of": {"defect": "Sb on Al's site"}, "series": ["Guests on Al's site in Al2O3 (R-3c)", "Sb on Al's site in different crystals"], "results": {"r²SCAN": {"method": {"name": "r²SCAN supercell at one k-point, searched from several starting structures in PBEsol, with more supplied afterwards, corrected for its size, and set against HSE06's band edges, with the energies of the states that are stable or nearly so from a larger supercell of 190 atoms", "program": "VASP 6.6.1 for the supercells and the alignment of the band edges, and our DFT code for the host's permittivities, gap in HSE06 and competing phases, with our own scripts for the search, the relaxations and the size correction", "known_error": "As it's run here, against 16 measured levels of s and p elements on a site (12 in Si or Ge), this method was 0.09 eV off on average, or 7% of the gap (34% at worst), where guessing mid-gap is 31% off. That passed our mark. It gave no value for 2 more. The tests of the method as it's run here weren't blind: the calculation, and our rules for which values count, were refined after results on those cases had been seen, though nothing was fitted to them. Formation energies were checked only for 8 interstitial 3d metals in Si, and were 0.43 eV (16%) from measured ones on average, and mostly too low.", "formation_energies": "They are VASP's, all lowered by 0.01 eV, which is our DFT code's difference from it on single points at a charge of +2, each with its own elements. That is because VASP's PAW files here are lighter. At a charge of −6 the shifted energy still lies about 0.34 eV above our DFT code's."}, "values": {"host_band_gap_in_HSE06_eV": 8.11, "stable_charges": [2, 0, -1, -2, -6], "further_charges_may_be_stable": true, "transition_levels": [{"charges": "+2/0", "above_valence_band_eV": 4.23, "below_conduction_band_eV": 3.88}, {"charges": "0/-1", "above_valence_band_eV": 6.97, "below_conduction_band_eV": 1.14}, {"charges": "-1/-2", "above_valence_band_eV": 7.19, "below_conduction_band_eV": 0.92}, {"charges": "-2/-6", "above_valence_band_eV": 7.92, "below_conduction_band_eV": 0.19}], "formation_energy_with_fermi_level_at_valence_band_top_eV": {"+2": -4.29, "+1": 0.0, "0": 4.17, "-1": 11.14, "-2": 18.33, "-3": 26.86, "-4": 34.32, "-5": 42.3, "-6": 50.02}, "formation_energy_with_fermi_level_in_mid_gap_eV": 3.82, "growth_for_these_energies": {"favours_the_defect": "most", "chemical_potentials_from_elements_at_0_K_eV": {"Sb": 0.0, "Al": -4.66}, "in_equilibrium_with": ["solid Al₄Sb₂O₉ (structure by analogy)"]}, "unpaired_electrons": {"+2": 0, "0": 0, "-1": 1, "-2": 0, "-6": 0}, "capture_of_a_carrier": {"charge_before": 0, "captures": "hole", "zero_phonon_line_eV": 4.18, "relaxation_energy_eV": 1.33, "mean_phonon_energy_meV": 76, "huang_rhys_factor": 17.4, "classical_barrier_to_nonradiative_capture_eV": 1.52, "emission_peak_if_radiative_eV": 2.85, "emission_width_at_300_K_eV": 0.79}}, "bader_charges": {"method": "Bader's partition of r²SCAN's density in our DFT code, on VASP's structures and spins, in units of e. They are usually much smaller than formal charges.", "by_the_cell's_charge": {"+2": {"guest": 3.14, "atom_that_it_replaces": 2.6, "nearest_neighbours": [{"element": "O", "count": 6, "mean_charge": -1.55, "in_the_perfect_crystal": -1.73}]}, "0": {"guest": 2.04, "atom_that_it_replaces": 2.6, "nearest_neighbours": [{"element": "O", "count": 6, "mean_charge": -1.64, "in_the_perfect_crystal": -1.73}]}, "−1": {"guest": 1.4, "atom_that_it_replaces": 2.6, "nearest_neighbours": [{"element": "O", "count": 3, "mean_charge": -1.65, "in_the_perfect_crystal": -1.73}]}, "−2": {"guest": 0.72, "atom_that_it_replaces": 2.6, "nearest_neighbours": [{"element": "O", "count": 3, "mean_charge": -1.66, "in_the_perfect_crystal": -1.73}]}, "−6": {"guest": -1.94, "atom_that_it_replaces": 2.6, "nearest_neighbours": [{"element": "Al", "count": 3, "mean_charge": 2.48, "in_the_perfect_crystal": 2.6}, {"element": "O", "count": 6, "mean_charge": -1.75, "in_the_perfect_crystal": -1.73}]}}}, "second_code": {"method": "Our DFT code repeated the stable states in r²SCAN as single points on VASP's structures and spins, with its own PAW files and its own energies of the elements. It then searched each for a lower electronic state, with the spin free and the atoms held. The structures, the band edges, any change in a larger supercell and any hydrogen-like estimate are taken from the first calculation, so those aren't checked.", "levels_above_valence_band": {"(+2/0)": {"VASP_eV": 4.23, "dft_eV": 4.28, "difference_as_percent_of_the_gap": 0.6}, "(0/−1)": {"VASP_eV": 6.97, "dft_eV": 6.92, "difference_as_percent_of_the_gap": -0.5}, "(−1/−2)": {"VASP_eV": 7.19, "dft_eV": 7.13, "difference_as_percent_of_the_gap": -0.7}, "(−2/−6)": {"VASP_eV": 7.92, "dft_eV": 7.84, "difference_as_percent_of_the_gap": -1.0}}, "formation_energy_from_the_elements_in_mid_gap": {"VASP_eV": 8.48, "dft_eV": 8.48, "difference_as_percent": -0.1}, "search_by_charge": {"+2": "It found no state more than 0.05 eV lower.", "0": "It found no state more than 0.05 eV lower.", "−1": "It found no state more than 0.05 eV lower.", "−2": "It found no state more than 0.05 eV lower.", "−6": "It found no state more than 0.05 eV lower."}}, "g0w0": {"method": "Our DFT code ran G₀W₀ from r²SCAN, without spin–orbit coupling, on the host's own cell, with a k-mesh of 3×3×3, and on the defect's closed shells, with the supercell's 80 sites and one k-point. A closed shell's quasiparticle gives the level with the atoms held, and our own code corrects that for the cell's size, taking its charge as a point. VASP's energy of the relaxation that follows is added where an electron leaves, and subtracted where one arrives. A level that takes several electrons at once is the mean of its steps. These levels weren't converged in the cell's size or checked against measurements, and a d or f level can depend strongly on the functional from which G₀W₀ starts.", "host's_gap_eV": 9.68, "levels": {"(+2/0)": {"r²SCAN's_level_as_percent_of_HSE06's_gap": 52, "G₀W₀'s_level_above_its_valence_band_eV": 4.88, "as_percent_of_its_gap": 50, "steps": [{"from_charge": 2, "to_charge": 1, "G₀W₀'s_level_with_the_atoms_held_eV": 7.11, "r²SCAN's_relaxation_energy_eV": 2.06, "change_in_a_larger_supercell_eV": -0.03}, {"from_charge": 0, "to_charge": 1, "G₀W₀'s_level_with_the_atoms_held_eV": 3.51, "r²SCAN's_relaxation_energy_eV": 1.33, "change_in_a_larger_supercell_eV": -0.11}]}, "(0/−1)": {"r²SCAN's_level_as_percent_of_HSE06's_gap": 86, "G₀W₀'s_level_above_its_valence_band_eV": 7.7, "as_percent_of_its_gap": 80, "steps": [{"from_charge": 0, "to_charge": -1, "G₀W₀'s_level_with_the_atoms_held_eV": 9.45, "r²SCAN's_relaxation_energy_eV": 1.67, "change_in_a_larger_supercell_eV": -0.07}]}, "(−1/−2)": {"r²SCAN's_level_as_percent_of_HSE06's_gap": 89, "G₀W₀'s_level_above_its_valence_band_eV": 7.76, "as_percent_of_its_gap": 80, "steps": [{"from_charge": -2, "to_charge": -1, "G₀W₀'s_level_with_the_atoms_held_eV": 6.53, "r²SCAN's_relaxation_energy_eV": 1.39, "change_in_a_larger_supercell_eV": -0.16}]}, "(−2/−6)": {"r²SCAN's_level_as_percent_of_HSE06's_gap": 98, "G₀W₀'s_level_above_its_valence_band_eV": 8.74, "as_percent_of_its_gap": 90, "steps": [{"from_charge": -2, "to_charge": -3, "G₀W₀'s_level_with_the_atoms_held_eV": 11.0, "r²SCAN's_relaxation_energy_eV": 1.5, "change_in_a_larger_supercell_eV": -0.02}, {"from_charge": -4, "to_charge": -3, "G₀W₀'s_level_with_the_atoms_held_eV": 7.04, "r²SCAN's_relaxation_energy_eV": 1.32, "change_in_a_larger_supercell_eV": -0.25}, {"from_charge": -4, "to_charge": -5, "G₀W₀'s_level_with_the_atoms_held_eV": 11.59, "r²SCAN's_relaxation_energy_eV": 2.75, "change_in_a_larger_supercell_eV": 0.16}, {"from_charge": -6, "to_charge": -5, "G₀W₀'s_level_with_the_atoms_held_eV": 7.52, "r²SCAN's_relaxation_energy_eV": 1.0, "change_in_a_larger_supercell_eV": -0.14}]}}}}, "HSE06": {"method": {"name": "HSE06 supercell at one k-point, with the atoms relaxed from where r²SCAN left them after a search in PBEsol, and from the structures that were supplied afterwards, and corrected for its size, with r²SCAN's changes of energy in a larger supercell of 190 atoms", "program": "Our DFT code, after the semilocal runs in VASP 6.6.1, with our own scripts for the search, the relaxations and the size correction", "known_error": "As it's run here, against 18 measured levels of s and p elements on a site (13 in Si or Ge), this method was 0.08 eV off on average, or 9% of the gap (36% at worst), and mostly too high, where guessing mid-gap is 32% off. That passed our mark. The tests of the method as it's run here weren't blind: the calculation, and our rules for which values count, were refined after results on those cases had been seen, though nothing was fitted to them."}, "values": {"host_band_gap_eV": 8.12, "stable_charges": [2, 0, -1, -2, -6], "further_charges_may_be_stable": true, "transition_levels": [{"charges": "+2/0", "above_valence_band_eV": 4.19, "below_conduction_band_eV": 3.93}, {"charges": "0/-1", "above_valence_band_eV": 6.81, "below_conduction_band_eV": 1.31}, {"charges": "-1/-2", "above_valence_band_eV": 6.9, "below_conduction_band_eV": 1.22}, {"charges": "-2/-6", "above_valence_band_eV": 7.64, "below_conduction_band_eV": 0.48}]}}, "DD-RSH-CAM": {"method": {"name": "DD-RSH-CAM supercell at one k-point, with the atoms relaxed from where r²SCAN left them after a search in PBEsol, and from the structures that were supplied afterwards, and corrected for its size, with r²SCAN's changes of energy in a larger supercell of 190 atoms", "program": "Our DFT code, after the semilocal runs in VASP 6.6.1, with our own scripts for the search, the relaxations and the size correction", "known_error": "As it's run here, against 16 measured levels of s and p elements on a site (13 in Si or Ge), this method was 0.10 eV off on average, or 10% of the gap (42% at worst), and mostly too high, where guessing mid-gap is 31% off. That passed our mark. It gave no value for 2 more. The tests of the method as it's run here weren't blind: the calculation, and our rules for which values count, were refined after results on those cases had been seen, though nothing was fitted to them."}, "values": {"host_band_gap_eV": 9.99, "stable_charges": [2, 0, -1, -2, -6], "further_charges_may_be_stable": true, "transition_levels": [{"charges": "+2/0", "above_valence_band_eV": 5.66, "below_conduction_band_eV": 4.33}, {"charges": "0/-1", "above_valence_band_eV": 8.08, "below_conduction_band_eV": 1.91}, {"charges": "-1/-2", "above_valence_band_eV": 8.15, "below_conduction_band_eV": 1.84}, {"charges": "-2/-6", "above_valence_band_eV": 8.86, "below_conduction_band_eV": 1.13}]}}}, "agreement": "The functionals r²SCAN, HSE06 and DD-RSH-CAM agree that this defect can turn positive (a donor level) or negative (an acceptor level), and that it is stable at a charge of +2, 0, −1, −2 and −6. A level counts here however deep it is, and needn't dope the crystal. Further charges may be stable in each. Of the levels that can be compared, (−2/−6) differs most: r²SCAN, HSE06 and DD-RSH-CAM put it 98%, 94% and 89% of the way up their gaps, and differ by 9% of the gap. These results aren't independent: they share the structures that were supplied, the hybrids otherwise start from r²SCAN's structures and spins, or from each other's, and try no other charge, and r²SCAN takes HSE06's band edges.", "formation_energy_from_the_elements_in_mid_gap": {"about": "The guest comes from its element at 0 K, and any atom that it replaces returns to its own, so no compound limits their chemical potentials. The Fermi level is in the middle of HSE06's gap, and each method has its own lowest charge there. The elements have r²SCAN's structures and magnetic orders in each method, but for weak moments and moves worth under 0.05 eV, and any change that r²SCAN found in a larger supercell is added in each. Unless it's noted otherwise, the r²SCAN and rev-vdW-DF2 values are VASP's, shifted by our DFT code's difference from it on single points in r²SCAN. The HSE06 value comes from the same code and supercells as its levels, with no dispersion forces. The rev-vdW-DF2 value comes from single points in VASP on r²SCAN's structures and spins, at each charge within 0.5 eV of the lowest in r²SCAN. HSE06's and rev-vdW-DF2's formation energies haven't been checked against measurements. The charge in mid-gap is +2 in r²SCAN, +2 in HSE06, 0 in rev-vdW-DF2.", "r²SCAN": {"program": "VASP, shifted towards our DFT code", "charge": 2, "energy_eV": 8.48}, "HSE06": {"program": "our DFT code", "charge": 2, "energy_eV": 8.58, "by_charge_with_fermi_level_at_valence_band_top_eV": {"+2": 0.46, "0": 8.84, "−1": 15.65, "−2": 22.56, "−6": 53.1}}, "rev-vdW-DF2": {"program": "VASP, shifted towards our DFT code", "charge": 0, "energy_eV": 8.41}, "agreement": {"on_the_sign": "they agree", "spread_eV": 0.17, "spread_as_percent_of_the_mean_size": 2}}, "explaining_quantities": {"about": "These are for the first supercell, and the charges that came out stable, except those whose energy is only an estimate. Each functional relaxes from the last one's structure, and stops once it's predicted to gain under 8 meV more (16 in r²SCAN, after its first step), so distances may be a few hundredths of an Å off its own minimum, or still the last one's. One k-point can split bonds that should be equal, by as much as 6% for a soft centre in a narrow gap, and so a splitting of that size doesn't show a real distortion. A guest's move off its site may be false too. Orbitals are Kohn–Sham ones at the supercell's one k-point, which misses the band edges, and count from that functional's own valence-band top with no correction for the cell's charge, so they aren't transition levels. The nearest atoms needn't all be bonded.", "host_band_edges_on_r²SCAN's_structure_with_the_mean_potentials_aligned": {"r²SCAN": {"valence_band_top_eV": 0.0, "conduction_band_bottom_eV": 7.15}, "HSE06": {"valence_band_top_eV": -0.88, "conduction_band_bottom_eV": 7.23}}, "host_static_permittivity_in_r²SCAN_principal_values": [9.4, 9.4, 11.4], "r²SCAN": {"moments_and_shares": "within VASP's atomic spheres", "nearest_atoms_of_the_replaced_atom_Å": {"O": [1.86, 1.86, 1.86, 1.97, 1.97, 1.97]}, "by_charge": {"+2": {"nearest_atoms_Å": {"O": [1.92, 1.92, 1.92, 1.99, 2.0, 1.99]}, "guest_off_its_site_Å": 0.01, "largest_move_of_a_host_atom_Å": 0.16, "the_cell's_moment_μB": 0, "highest_filled_orbital": {"eV": -0.23, "percent_on_the_guest": 0}, "lowest_empty_orbital": {"eV": 5.11, "percent_on_the_guest": 39}}, "0": {"no_atom_moved_in_this_functional": true, "nearest_atoms_Å": {"O": [2.1, 2.1, 2.1, 2.26, 2.26, 2.26]}, "guest_off_its_site_Å": 0.29, "largest_move_of_a_host_atom_Å": 0.37, "the_cell's_moment_μB": 0, "highest_filled_orbital": {"eV": 3.12, "percent_on_the_guest": 32}, "lowest_empty_orbital": {"eV": 6.95, "percent_on_the_guest": 54}}, "-1": {"nearest_atoms_Å": {"O": [2.07, 2.07, 2.07, 2.6, 2.6, 2.6]}, "guest_off_its_site_Å": 0.61, "largest_move_of_a_host_atom_Å": 0.41, "the_cell's_moment_μB": 1, "moment_on_the_guest_μB": 0.4, "highest_filled_orbital": {"eV": 5.24, "percent_on_the_guest": 57}, "lowest_empty_orbital": {"eV": 6.69, "percent_on_the_guest": 58}}, "-2": {"nearest_atoms_Å": {"O": [2.08, 2.08, 2.09, 2.78, 2.79], "Al": [2.78]}, "guest_off_its_site_Å": 0.77, "largest_move_of_a_host_atom_Å": 0.43, "the_cell's_moment_μB": 0, "highest_filled_orbital": {"eV": 5.36, "percent_on_the_guest": 54}, "lowest_empty_orbital": {"eV": 7.77, "percent_on_the_guest": 37}}, "-6": {"nearest_atoms_Å": {"Al": [2.4, 2.45, 2.46], "O": [2.6, 2.68, 2.82, 2.85, 2.86, 2.87, 2.97]}, "guest_off_its_site_Å": 1.26, "largest_move_of_a_host_atom_Å": 2.68, "the_cell's_moment_μB": 0, "highest_filled_orbital": {"eV": 4.75, "percent_on_the_guest": 48}, "lowest_empty_orbital": {"eV": 8.42, "percent_on_the_guest": 2}}}}, "HSE06": {"moments_and_shares": "Hirshfeld's and Voronoi's, in our DFT code", "nearest_atoms_of_the_replaced_atom_Å": {"O": [1.86, 1.86, 1.86, 1.97, 1.97, 1.97]}, "by_charge": {"+2": {"nearest_atoms_Å": {"O": [1.92, 1.92, 1.93, 1.99, 2.0, 2.0]}, "guest_off_its_site_Å": 0.01, "largest_move_of_a_host_atom_Å": 0.16, "the_cell's_moment_μB": 0, "highest_filled_orbital": {"eV": -0.25, "percent_on_the_guest": 0}, "lowest_empty_orbital": {"eV": 6.34, "percent_on_the_guest": 31}}, "0": {"nearest_atoms_Å": {"O": [2.1, 2.1, 2.1, 2.24, 2.25, 2.25]}, "guest_off_its_site_Å": 0.28, "largest_move_of_a_host_atom_Å": 0.37, "the_cell's_moment_μB": 0, "highest_filled_orbital": {"eV": 3.44, "percent_on_the_guest": 30}, "lowest_empty_orbital": {"eV": 8.12, "percent_on_the_guest": 38}}, "-1": {"nearest_atoms_Å": {"O": [2.07, 2.07, 2.07, 2.59, 2.59, 2.6]}, "guest_off_its_site_Å": 0.61, "largest_move_of_a_host_atom_Å": 0.41, "the_cell's_moment_μB": 1, "moment_on_the_guest_μB": 0.53, "highest_filled_orbital": {"eV": 5.63, "percent_on_the_guest": 47}, "lowest_empty_orbital": {"eV": 7.69, "percent_on_the_guest": 45}}, "-2": {"nearest_atoms_Å": {"O": [2.08, 2.08, 2.08, 2.77, 2.77], "Al": [2.78]}, "guest_off_its_site_Å": 0.76, "largest_move_of_a_host_atom_Å": 0.43, "the_cell's_moment_μB": 0, "highest_filled_orbital": {"eV": 5.59, "percent_on_the_guest": 44}, "lowest_empty_orbital": {"eV": 8.75, "percent_on_the_guest": 28}}, "-6": {"nearest_atoms_Å": {"Al": [2.42, 2.46, 2.46, 2.67], "O": [2.61, 2.67, 2.81, 2.85, 2.86, 2.89, 2.96, 3.01]}, "guest_off_its_site_Å": 1.27, "largest_move_of_a_host_atom_Å": 2.69, "the_cell's_moment_μB": 0, "highest_filled_orbital": {"eV": 4.84, "percent_on_the_guest": 42}, "lowest_empty_orbital": {"eV": 9.3, "percent_on_the_guest": 1}}}}, "DD-RSH-CAM": {"moments_and_shares": "Hirshfeld's and Voronoi's, in our DFT code", "nearest_atoms_of_the_replaced_atom_Å": {"O": [1.86, 1.86, 1.86, 1.97, 1.97, 1.97]}, "by_charge": {"+2": {"nearest_atoms_Å": {"O": [1.91, 1.91, 1.91, 1.98, 1.98, 1.98]}, "guest_off_its_site_Å": 0.02, "largest_move_of_a_host_atom_Å": 0.17, "the_cell's_moment_μB": 0, "highest_filled_orbital": {"eV": -0.27, "percent_on_the_guest": 0}, "lowest_empty_orbital": {"eV": 8.84, "percent_on_the_guest": 31}}, "0": {"nearest_atoms_Å": {"O": [2.11, 2.12, 2.12, 2.22, 2.22, 2.22]}, "guest_off_its_site_Å": 0.26, "largest_move_of_a_host_atom_Å": 0.38, "the_cell's_moment_μB": 0, "highest_filled_orbital": {"eV": 3.91, "percent_on_the_guest": 33}, "lowest_empty_orbital": {"eV": 10.25, "percent_on_the_guest": 36}}, "-1": {"nearest_atoms_Å": {"O": [2.06, 2.06, 2.06, 2.61, 2.61, 2.61]}, "guest_off_its_site_Å": 0.61, "largest_move_of_a_host_atom_Å": 0.39, "the_cell's_moment_μB": 1, "moment_on_the_guest_μB": 0.54, "highest_filled_orbital": {"eV": 6.1, "percent_on_the_guest": 48}, "lowest_empty_orbital": {"eV": 9.7, "percent_on_the_guest": 45}}, "-2": {"nearest_atoms_Å": {"O": [2.08, 2.07, 2.08, 2.81, 2.81], "Al": [2.76]}, "guest_off_its_site_Å": 0.78, "largest_move_of_a_host_atom_Å": 0.42, "the_cell's_moment_μB": 0, "highest_filled_orbital": {"eV": 6.07, "percent_on_the_guest": 45}, "lowest_empty_orbital": {"eV": 10.75, "percent_on_the_guest": 26}}, "-6": {"nearest_atoms_Å": {"Al": [2.43, 2.46, 2.47, 2.61], "O": [2.63, 2.71, 2.81, 2.86, 2.86, 2.89, 2.96, 3.01]}, "guest_off_its_site_Å": 1.3, "largest_move_of_a_host_atom_Å": 2.72, "the_cell's_moment_μB": 0, "highest_filled_orbital": {"eV": 5.29, "percent_on_the_guest": 43}, "lowest_empty_orbital": {"eV": 11.22, "percent_on_the_guest": 1}}}}}, "structure": {"host": {"relaxed_in": "r²SCAN", "relaxed_by": "our DFT code", "cell": {"a": 4.759, "c": 12.996}, "sites": [["Al", "12c", 0, 0, 0.1481], ["O", "18e", 0.3064, 0, 0.25]], "starting_structure": "a measured one from the Crystallography Open Database"}, "defect_in_r²SCAN": {"supercell_vectors_Å": [[-4.759, -8.244, 0.0], [-9.519, 0.0, 0.0], [-4.759, -2.748, -8.664]], "the_16_nearest_atoms_from_the_guest_by_charge_Å": {"+2": [["O", -1.71, 0.09, -0.86], ["O", 0.79, -1.53, -0.86], ["O", 0.94, 1.44, -0.86], ["O", -0.77, 1.26, 1.34], ["O", 1.48, 0.04, 1.34], ["O", -0.7, -1.3, 1.34], ["Al", 0.0, 0.0, 2.8], ["Al", -2.49, 1.43, 0.49], ["Al", 0.01, -2.87, 0.49], ["Al", 2.49, 1.44, 0.49], ["O", -1.65, 2.61, -0.83], ["O", -1.43, -2.74, -0.84], ["O", 3.09, 0.13, -0.83], ["Al", -2.41, -1.43, -1.73], ["Al", -0.03, 2.8, -1.73], ["Al", 2.45, -1.38, -1.73]], "0": [["O", 1.1, 1.7, -0.55], ["O", -2.02, 0.1, -0.55], ["O", 0.92, -1.8, -0.55], ["O", -0.81, 1.29, 1.67], ["O", 1.52, 0.05, 1.68], ["O", -0.71, -1.34, 1.67], ["Al", 0.0, 0.0, 2.92], ["Al", 2.43, 1.44, 0.8], ["Al", 0.02, -2.83, 0.8], ["Al", -2.46, 1.39, 0.8], ["O", 1.63, -0.11, -2.65], ["O", -0.73, 1.47, -2.66], ["O", -0.91, -1.37, -2.66], ["O", 3.08, 0.12, -0.54], ["O", -1.65, 2.61, -0.54], ["O", -1.44, -2.73, -0.54]], "-1": [["O", -2.06, 0.1, -0.24], ["O", 1.11, 1.73, -0.24], ["O", 0.94, -1.83, -0.25], ["O", -0.85, 1.34, 2.06], ["O", -0.74, -1.41, 2.05], ["O", 1.59, 0.06, 2.06], ["O", 1.69, -0.11, -2.39], ["O", -0.76, 1.51, -2.39], ["O", -0.94, -1.41, -2.39], ["Al", 2.4, 1.4, 1.14], ["Al", 0.02, -2.78, 1.14], ["Al", -2.42, 1.37, 1.14], ["Al", -0.01, 2.84, -1.12], ["Al", 2.46, -1.42, -1.12], ["Al", -2.45, -1.42, -1.12], ["O", 3.08, 0.12, -0.23]], "-2": [["O", 1.12, 1.74, -0.11], ["O", 0.94, -1.85, -0.11], ["O", -2.08, 0.1, -0.1], ["Al", -0.01, 0.0, -2.78], ["O", 1.61, 0.07, 2.27], ["O", -0.88, 1.36, 2.27], ["O", -0.76, -1.44, 2.27], ["O", 1.79, -0.11, -2.28], ["O", -0.82, 1.61, -2.28], ["O", -0.99, -1.51, -2.28], ["Al", 2.46, -1.42, -0.97], ["Al", -0.01, 2.84, -0.97], ["Al", -2.47, -1.43, -0.97], ["Al", 2.36, 1.38, 1.31], ["Al", 0.01, -2.75, 1.3], ["Al", -2.39, 1.36, 1.31]], "-6": [["Al", 2.23, -0.66, -0.57], ["Al", -0.5, -1.94, -1.41], ["Al", -0.62, -1.92, 1.41], ["O", 0.66, 2.52, -0.04], ["O", -2.52, 0.9, -0.01], ["O", 1.2, 0.87, 2.4], ["O", -1.6, -0.61, -2.28], ["O", -1.33, -0.62, 2.45], ["O", 1.28, 0.88, -2.41], ["O", -2.17, -2.03, -0.01], ["Al", -0.48, 0.76, -2.86], ["O", 2.82, 1.03, 0.01], ["Al", -2.94, -0.61, -0.84], ["Al", 1.86, 2.13, 1.31], ["O", 2.6, -1.51, 0.98], ["Al", 1.93, 2.21, -1.34]]}}}, "notes": {"on all the methods": ["Charges from +2 to −6 were calculated, in a supercell of 80 atoms whose images lie 9.5 Å apart. There, at one mean-value k-point, away from Γ, VASP relaxed 78 defect structures with PBEsol, and then, with r²SCAN, the best at each charge that the defect held. A relaxation stops, often at its first step in the second functional, once it is predicted to gain under 4 meV more in the first or 8 meV in the second (16 after its first step), and that gain is counted. One that runs out of steps may have up to 50 meV left. The size correction (after Kumagai and Oba) uses a static permittivity of 9.4 to 11.4 by axis. Of the structures in PBEsol, 32 began from random distortions, at charges of +2, +1, 0, −1, −2 and −3. Where PBEsol left other forms near the best there, the lowest few were relaxed in r²SCAN too. Last, ten in PBEsol began from the best structure of a nearby charge. That stage, with its finds carried to nearby charges, lowered the first supercell's own state by 0.05 eV at −3 and 0.80 eV at −4. After all that, two more structures were supplied, since other runs of ours suggested a lower state or a further stable charge. At −5 and −6 there were two from a separate search of ours for the same defect, in r²SCAN and HSE06, whose moves of the atoms were copied from a wider supercell. Each was relaxed in r²SCAN in the first supercell and, if it was sound there, in the larger one, which decides. At −5 and −6 it gave the only state that the defect holds by itself in r²SCAN. This study's search in PBEsol hadn't reached −5 and −6. No such find was supplied at other charges, whose changes in the larger supercell stay as they were.", "Only the nearest neighbours are listed, so longer bonds may be left out.", "Every value leaves out spin–orbit coupling, which in r²SCAN hardly changes the host's gap.", "The host was relaxed with its symmetry kept. On a coarser k-mesh that both codes took, VASP's gap with the supercell's PAW files differs from our DFT code's in HSE06 by −0.025 eV (−0.3%), and in DD-RSH-CAM by −0.117 eV (−1.2%). The conduction-band bottom is set by our DFT code's gap, so depths below it from VASP's cells would change by as much against VASP's own.", "DD-RSH-CAM's share of exact exchange comes from the electronic permittivity in r²SCAN, and wasn't made self-consistent. Fitted to the screening in the random-phase approximation on r²SCAN's bands, its inverse range is 1.56 Å⁻¹.", "The search can still miss a lower structure. In 91 settled defects of a random sample, twelve further random starting structures at each charge that they held lowered the least energy at some Fermi level by over 0.1 eV in 11, in r²SCAN's first supercell. The median of those falls was 0.4 eV (17% of the gap), and the largest 1.9 eV. Counting unstable charges too, 27 of 424 states fell by over 0.1 eV. This record's values include no such further random structures.", "At a charge of −3, the stage with random starts replaced the search's earlier state, for a gain of under 0.5 eV. That earlier state didn't go on to any larger supercell or hybrid, where it could be the lower. ", "To scale any error here, 0.1 eV is 1.2% of this crystal's gap in HSE06. The tests and other runs of ours that the methods' notes cite mostly used earlier builds of the programs."], "on r²SCAN": ["Aligned by the mean electrostatic potential, HSE06's valence-band top lies 0.88 eV below r²SCAN's, and its conduction-band bottom 0.07 eV above r²SCAN's, whose gap is 7.15 eV with the supercell's settings. Unless it is said below, a deep level stays put while those edges move, so its depth changes by that edge's shift.", "With r²SCAN, VASP also relaxed the states that are stable or nearly so in a larger supercell, of 190 atoms whose images lie 12.7 Å apart, and corrected them likewise. That changed their energies by −0.01 eV at +2, −0.04 eV at +1, −0.15 eV at 0, −0.22 eV at −1, −0.38 eV at −2, −0.40 eV at −3, −0.66 eV at −4, −0.50 eV at −5 and −0.64 eV at −6. The results include those changes, while the structures and the relaxation that follows a capture are the first cell's. Any other charge takes the change of the nearest one that was repeated. Counting from the valence-band top, the first cell alone gave (+2/0) at 4.30 eV; (0/−1) at 7.04 eV; (−1/−2) at 7.35 eV; (−2/−6) at 7.99 eV. A still larger cell might move (−1/−2) by up to as much again, either way.", "The level (+2/0) takes more than one electron at once, but there the charge +1 lies 0.05 eV higher, so near that a negative U isn't shown. The level (−2/−6) takes more than one electron at once (negative U), and there the charge −3 lies 0.61 eV higher, −4 lies 0.14 eV higher and −5 lies 0.20 eV higher.", "At a charge of +2, it has 6 O at 1.92 to 2.00 Å, where Al had 6 O at 1.86 to 1.97 Å. At a charge of 0, it has 6 O at 2.10 to 2.26 Å, where Al had 6 O at 1.86 to 1.97 Å, and lies 0.3 Å off the site. At a charge of −1, with one unpaired electron and 61% of the atoms' spin on one Sb, it has 3 O at 2.07 Å, where Al had 6 O at 1.86 to 1.97 Å (of which 3 O are now 2.60 Å away), and lies 0.6 Å off the site. At a charge of −2, it has 3 O at 2.08 Å, where Al had 6 O at 1.86 to 1.97 Å (of which 3 O are now 2.79 Å away), and lies 0.8 Å off the site. At a charge of −6, it has 3 Al at 2.40 to 2.46 Å and 6 O at 2.60 to 2.87 Å, where Al had 6 O at 1.86 to 1.97 Å (of which 2 O are now 3.16 to 3.31 Å away), and lies 1.3 Å off the site, and one O atom has moved 2.7 Å away from the defect's site.", "At a charge of −4 it or the atoms near it can rearrange, but the best such structure that was found misses being stable by 0.14 eV where it comes nearest: it has 3 O at 2.10 to 2.52 Å and 1 Al at 2.50 Å, where Al had 6 O at 1.86 to 1.97 Å (of which 3 O are now 2.72 to 3.05 Å away), and lies 0.9 Å off the site, and one O atom has moved 1.5 Å off its site.", "At a charge of 0 the defect can capture a hole from the valence-band top, which frees 4.18 eV. The atoms then move, by 2.0 amu^½ Å in mass-weighted distance, and give 1.33 eV to phonons, so the emission peaks at 2.85 eV. Of that relaxation, 0.46 eV is the correction for the cell's size, mostly for the ions' polarisation beyond it. The motion and its forces are only those within the cell. By the forces that set off that motion, the phonons' mean energy is 76 meV, and so the Huang–Rhys factor is 17. That makes the band 0.75 eV wide at half its height in the cold, and 0.79 eV at 300 K. The two states' parabolas cross 1.5 eV up, which is the classical barrier to capture without light. Any error in HSE06's gap passes into these energies. This capture is at the level (+1/0), 4.18 eV above the valence-band top and 3.93 eV below the conduction-band bottom. That isn't among the levels above, since the state at a charge of +1 misses being stable by 0.05 eV where it comes nearest. In that state, with one unpaired electron and 80% of the atoms' spin on one Sb and three O, it has 6 O at 2.02 to 2.11 Å, where Al had 6 O at 1.86 to 1.97 Å. Stiff modes rule the phonons' mean energy, so the Huang–Rhys factor is a lower bound. The hole is taken from its band's edge, though by this method it first traps itself in this crystal, by 0.80 eV, which would lower the zero-phonon line by as much. In our tests of an earlier version of this method in GaN, emission peaks were 0.15 to 0.9 eV too low, or 4 to 26% of its gap.", "That near the conduction-band bottom, and at so high a charge, (−2/−6) may not lie in the gap at all, given the error of the correction for the cell's size. At a charge of −6 the correction for the cell's size is 5.5 eV. It takes the charge as a point, and hasn't been tested here at so high a charge, so what rests on that state is less sure than usual. The study stops at a charge of −6, though the defect may have room for more electrons. So a level may be missing, and the formation energy too high where the Fermi level is high.", "O₂ is taken as no richer than at 1000 K and 1 bar, and all else is at 0 K. With the Fermi level less than 2.14 eV above the valence-band top its energy is below zero, so it would form until it had pushed the Fermi level back.", "The size correction reaches 5.5 eV in the first supercell, so the energy at a charge of −4, −5 and −6 is less sure. The charge −1 is stable by only 0.11 eV, which is within this method's error, so it may not be stable at all. HSE06 often makes so wide a gap too narrow, by a few tenths of an eV or, in the widest, by over 2 eV, so levels may lie further from one edge or both than is given, and one just inside the true gap may be missed. The edges' error also passes into the formation energies of charged states, and of those with a shallow or localised carrier.", "The chemical potentials rest on energies at 0 K in r²SCAN, by our DFT code, of the elements, the host and any competing phases, each relaxed within its symmetry and searched for lower magnetic states in small cells. Those phases were picked from lists of known and predicted crystals by earlier calculations and learned potentials' estimates, so one may have been missed. Unmeasured cells that seem to be only the host with a little of the guest weren't counted.", "The formation energy depends only on the difference between the two chemical potentials, and other pairs may give the same.", "The potentials depend on a compound of which our lists have no measured structure. If it isn't really so stable, the defect would usually cost less."], "on HSE06": ["Our DFT code then relaxed the perfect cell and nine of the defect's structures in HSE06, on the same lattice. The perfect cell's atoms hardly moved. The valence-band top and the gap of 8.12 eV are HSE06's by our DFT code for the crystal's own cell, whose atoms were relaxed likewise, but on a k-mesh and with its symmetry kept. That widened the gap by 0.01 eV.", "At each structure's end our DFT code searched for a lower electronic state, with the net spin free. The atoms were held in that search, so it can miss a state that is lower only once they have moved. For the states that count it found none more than 0.03 eV lower.", "Last, this hybrid relaxed the defect straight from each supplied structure. At −5 and −6 that gave the state that counts, whose gain on relaxing is from there.", "With r²SCAN, VASP also relaxed the states that are stable or nearly so in a larger supercell, of 190 atoms whose images lie 12.7 Å apart, and corrected them likewise. That changed their energies by −0.01 eV at +2, −0.04 eV at +1, −0.15 eV at 0, −0.22 eV at −1, −0.38 eV at −2, −0.40 eV at −3, −0.66 eV at −4, −0.50 eV at −5 and −0.64 eV at −6. HSE06 wasn't run in that cell, and its energies at those charges are given the same changes. A still larger cell might move a level by up to as much again, either way. Any other charge takes the change of the nearest one that was repeated.", "As the Fermi level rises through the gap, the defect's charge goes from +2 to 0, then −1, then −2, then −6. (+2/0) lies 4.19 eV above the valence-band top and 3.93 eV below the conduction-band bottom. It takes more than one electron at once (negative U), and there the charge +1 lies 0.14 eV higher. (0/−1) lies 6.81 eV above the valence-band top and 1.31 eV below the conduction-band bottom. (−1/−2) lies 6.90 eV above the valence-band top and 1.22 eV below the conduction-band bottom. (−2/−6) lies 7.64 eV above the valence-band top and 0.48 eV below the conduction-band bottom. It takes more than one electron at once (negative U), and there the charge −3 lies 0.74 eV higher, −4 lies 0.32 eV higher and −5 lies 0.46 eV higher.", "Counting from the valence-band top, the study from r²SCAN's energies, in HSE06's gap of 8.11 eV on r²SCAN's structure, has (+2/0) at 4.23 eV; (0/−1) at 6.97 eV; (−1/−2) at 7.19 eV; (−2/−6) at 7.92 eV.", "At a charge of +2, it has 6 O at 1.92 to 2.00 Å, where Al had 6 O at 1.86 to 1.97 Å. At a charge of 0, it has 6 O at 2.10 to 2.25 Å, where Al had 6 O at 1.86 to 1.97 Å, and lies 0.3 Å off the site. At a charge of −1, with one unpaired electron and 53% of the atoms' spin on one Sb, it has 3 O at 2.07 Å, where Al had 6 O at 1.86 to 1.97 Å (of which 3 O are now 2.59 Å away), and lies 0.6 Å off the site. At a charge of −2, it has 3 O at 2.08 Å, where Al had 6 O at 1.86 to 1.97 Å (of which 3 O are now 2.77 Å away), and lies 0.8 Å off the site. At a charge of −6, it has 4 Al at 2.42 to 2.67 Å and 6 O at 2.61 to 2.89 Å, where Al had 6 O at 1.86 to 1.97 Å (of which 2 O are now 3.15 to 3.32 Å away), and lies 1.3 Å off the site, and one O atom has moved 2.7 Å away from the defect's site.", "At a charge of −4 it can rearrange, but the best such structure that was found misses being stable by 0.32 eV where it comes nearest: it has 2 O at 2.08 to 2.35 Å and 1 Al at 2.48 Å, where Al had 6 O at 1.86 to 1.97 Å (of which 4 O are now 2.56 to 3.09 Å away), and lies 1.0 Å off the site, and one O atom has moved 1.6 Å off its site.", "The defect's own relaxation in HSE06 gained 0.00 eV at +2, 0.00 eV at +1, 0.01 eV at 0, 0.00 eV at −1, 0.01 eV at −2, 0.02 eV at −3, 0.08 eV at −4, 1.85 eV at −5 and 2.00 eV at −6.", "The following capture's numbers are only for information, and aren't settled, since one of its two states isn't counted as stable. At a charge of +1 the defect can capture an electron from the conduction-band bottom, which frees 4.07 eV. The atoms then move, by 2.0 amu^½ Å in mass-weighted distance, and give 1.53 eV to phonons, so the emission peaks at 2.54 eV. Of that relaxation, 0.49 eV is the correction for the cell's size, mostly for the ions' polarisation beyond it. The motion and its forces are only those within the cell. By the forces that set off that motion, the phonons' mean energy is 89 meV, and so the Huang–Rhys factor is 17. That makes the band 0.87 eV wide at half its height in the cold, and 0.90 eV at 300 K. The two states' parabolas cross 1.1 eV up, which is the classical barrier to capture without light. Any error in HSE06's gap passes into these energies. This capture is at the level (+1/0), 4.05 eV above the valence-band top and 4.07 eV below the conduction-band bottom. That isn't among the levels above, since the state at a charge of +1 misses being stable by 0.14 eV where it comes nearest. In that state, with one unpaired electron and 77% of the atoms' spin on one Sb and three O, it has 6 O at 2.03 to 2.11 Å, where Al had 6 O at 1.86 to 1.97 Å.", "At a charge of −6 the correction for the cell's size is 6.7 eV. It takes the charge as a point, and hasn't been tested here at so high a charge, so what rests on that state is less sure than usual. The study stops at a charge of −6, though the defect may have room for more electrons. So a level may be missing where the Fermi level is high.", "The charge −1 is stable by only 0.05 eV, which is within this method's error, so it may not be stable at all. HSE06 often makes so wide a gap too narrow, by a few tenths of an eV or, in the widest, by over 2 eV, so levels may lie further from one edge or both than is given, and one just inside the true gap may be missed."], "on DD-RSH-CAM": ["Our DFT code then relaxed the perfect cell and nine of the defect's structures in DD-RSH-CAM, on the same lattice. The perfect cell's atoms hardly moved. The valence-band top and the gap of 9.99 eV are DD-RSH-CAM's by our DFT code for the crystal's own cell, whose atoms were relaxed likewise, but on a k-mesh and with its symmetry kept. That widened the gap by 0.01 eV. DD-RSH-CAM's share of exact exchange falls from 100% at short range to 32% at long range, which is the inverse of the crystal's electronic permittivity, and is half way between at 0.3 Å.", "At each structure's end our DFT code searched for a lower electronic state, with the net spin free. The atoms were held in that search, so it can miss a state that is lower only once they have moved. For the states that count it found none more than 0.03 eV lower.", "Last, this hybrid relaxed the defect straight from each supplied structure. At −5 and −6 that gave the state that counts, whose gain on relaxing is from there.", "With r²SCAN, VASP also relaxed the states that are stable or nearly so in a larger supercell, of 190 atoms whose images lie 12.7 Å apart, and corrected them likewise. That changed their energies by −0.01 eV at +2, −0.04 eV at +1, −0.15 eV at 0, −0.22 eV at −1, −0.38 eV at −2, −0.40 eV at −3, −0.66 eV at −4, −0.50 eV at −5 and −0.64 eV at −6. DD-RSH-CAM wasn't run in that cell, and its energies at those charges are given the same changes. A still larger cell might move a level by up to as much again, either way. Any other charge takes the change of the nearest one that was repeated.", "As the Fermi level rises through the gap, the defect's charge goes from +2 to 0, then −1, then −2, then −6. (+2/0) lies 5.66 eV above the valence-band top and 4.33 eV below the conduction-band bottom. It takes more than one electron at once (negative U), and there the charge +1 lies 0.19 eV higher. (0/−1) lies 8.08 eV above the valence-band top and 1.91 eV below the conduction-band bottom. (−1/−2) lies 8.15 eV above the valence-band top and 1.84 eV below the conduction-band bottom. (−2/−6) lies 8.86 eV above the valence-band top and 1.13 eV below the conduction-band bottom. It takes more than one electron at once (negative U), and there the charge −3 lies 0.89 eV higher, −4 lies 0.45 eV higher and −5 lies 0.60 eV higher.", "Counting from the valence-band top, the study from r²SCAN's energies, in HSE06's gap of 8.1 eV, has (+2/0) at 4.23 eV; (0/−1) at 6.97 eV; (−1/−2) at 7.19 eV; (−2/−6) at 7.92 eV. That puts (+2/0) 3.88 eV, (0/−1) 1.14 eV, (−1/−2) 0.92 eV and (−2/−6) 0.19 eV below HSE06's conduction-band bottom.", "At a charge of +2, it has 6 O at 1.91 to 1.98 Å, where Al had 6 O at 1.86 to 1.97 Å. At a charge of 0, it has 6 O at 2.11 to 2.22 Å, where Al had 6 O at 1.86 to 1.97 Å, and lies 0.3 Å off the site. At a charge of −1, with one unpaired electron and 54% of the atoms' spin on one Sb, it has 3 O at 2.06 Å, where Al had 6 O at 1.86 to 1.97 Å (of which 3 O are now 2.61 Å away), and lies 0.6 Å off the site. At a charge of −2, it has 3 O at 2.08 Å, where Al had 6 O at 1.86 to 1.97 Å (of which 3 O are now 2.81 Å away), and lies 0.8 Å off the site. At a charge of −6, it has 4 Al at 2.43 to 2.61 Å and 7 O at 2.63 to 2.96 Å, where Al had 6 O at 1.86 to 1.97 Å (of which 2 O are now 3.14 to 3.35 Å away), and lies 1.3 Å off the site, and one O atom has moved 2.7 Å away from the defect's site.", "At a charge of −4 it can rearrange, but the best such structure that was found misses being stable by 0.45 eV where it comes nearest: it has 2 O at 2.05 to 2.39 Å and 1 Al at 2.47 Å, where Al had 6 O at 1.86 to 1.97 Å (of which 4 O are now 2.59 to 3.13 Å away), and lies 1.0 Å off the site, and one O atom has moved 1.6 Å off its site.", "The defect's own relaxation in DD-RSH-CAM gained 0.02 eV at +2, 0.02 eV at +1, 0.02 eV at 0, 0.02 eV at −1, 0.03 eV at −2, 0.09 eV at −3, 0.19 eV at −4, 1.86 eV at −5 and 1.97 eV at −6.", "The following capture's numbers are only for information, and aren't settled, since one of its two states isn't counted as stable. At a charge of 0 the defect can capture a hole from the valence-band top, which frees 5.47 eV. The atoms then move, by 2.0 amu^½ Å in mass-weighted distance, and give 1.52 eV to phonons, so the emission peaks at 3.95 eV. Of that relaxation, 0.49 eV is the correction for the cell's size, mostly for the ions' polarisation beyond it. The motion and its forces are only those within the cell. By the forces that set off that motion, the phonons' mean energy is 80 meV, and so the Huang–Rhys factor is 19. That makes the band 0.82 eV wide at half its height in the cold, and 0.86 eV at 300 K. The two states' parabolas cross 2.6 eV up, which is the classical barrier to capture without light. Any error in DD-RSH-CAM's gap passes into these energies. This capture is at the level (+1/0), 5.47 eV above the valence-band top and 4.52 eV below the conduction-band bottom. That isn't among the levels above, since the state at a charge of +1 misses being stable by 0.19 eV where it comes nearest. In that state, with one unpaired electron and 79% of the atoms' spin on one Sb and three O, it has 6 O at 2.02 to 2.08 Å, where Al had 6 O at 1.86 to 1.97 Å.", "At a charge of −6 the correction for the cell's size is 6.5 eV. It takes the charge as a point, and hasn't been tested here at so high a charge, so what rests on that state is less sure than usual. The study stops at a charge of −6, though the defect may have room for more electrons. So a level may be missing where the Fermi level is high.", "The charge −1 is stable by only 0.04 eV, which is within this method's error, so it may not be stable at all. In our tests on oxides of Zn, Cd or main-group metals, DD-RSH-CAM's gap was usually wider than the measured one, in nine of them by 0.7 eV on average. So this gap may be too wide, and levels may lie nearer one edge or both than is given."]}, "run_times": ["HSE06 single point, with a search for lower states, in our DFT code (80 atoms): 145 s on 8 vCPUs (AMD EPYC).", "HSE06 relaxation, with a search for lower states, in our DFT code (80 atoms): 60 s on 8 vCPUs (AMD EPYC).", "HSE06 band edges of the host in our DFT code (10 atoms): 10 s on 16 vCPUs (AMD EPYC).", "HSE06 relaxation of the host's own cell in our DFT code (10 atoms): 27 s on 8 vCPUs (Intel Xeon).", "HSE06 band edges of the host in our DFT code (10 atoms): 23 s on 8 vCPUs (AMD EPYC).", "HSE06 relaxation, with a search for lower states, in our DFT code, 7 runs (80 atoms): 14 to 26 s each on one H200.", "DD-RSH-CAM single point, with a search for lower states, in our DFT code (80 atoms): 190 s on 8 vCPUs (AMD EPYC).", "DD-RSH-CAM relaxation, with a search for lower states, in our DFT code (80 atoms): 142 s on 8 vCPUs (AMD EPYC).", "DD-RSH-CAM band edges of the host in our DFT code (10 atoms): 16 s on 16 vCPUs (AMD EPYC).", "DD-RSH-CAM relaxation of the host's own cell in our DFT code (10 atoms): 128 s on 8 vCPUs (Intel Xeon).", "DD-RSH-CAM band edges of the host in our DFT code (10 atoms): 110 s on 8 vCPUs (Intel Xeon).", "DD-RSH-CAM relaxation, with a search for lower states, in our DFT code, 7 runs (80 atoms): 20 to 35 s each on one H200.", "HSE06 relaxation, with a search for lower states, in our DFT code, 3 runs (80 atoms): 28 to 29 s each on one H100.", "HSE06 single point, with a search for lower states, in our DFT code (80 atoms): 10 s on one H200.", "DD-RSH-CAM relaxation, with a search for lower states, in our DFT code, 3 runs (80 atoms): 25 to 41 s each on one H100.", "DD-RSH-CAM single point, with a search for lower states, in our DFT code (80 atoms): 17 s on one H200.", "HSE06 single point of a reference in our DFT code, 2 runs (1 to 2 atoms): 11 to 36 s each on 8 vCPUs (AMD EPYC).", "r²SCAN single point, with a search for lower states, in our DFT code, 6 runs (80 atoms): 23 to 52 s each on 8 vCPUs (AMD EPYC, AMD EPYC 9755, Intel Xeon).", "r²SCAN single point of a reference in our DFT code, 2 runs (1 to 2 atoms): 3 to 5 s each on 8 vCPUs (AMD EPYC).", "G₀W₀ of the host in our DFT code (10 atoms): 29 s on 16 vCPUs (Intel Xeon).", "G₀W₀ of a doped supercell in our DFT code, 5 runs (80 atoms): 25 to 92 s each on 16 vCPUs (AMD EPYC, Intel Xeon)."]}